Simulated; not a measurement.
{"formula": "Hf2Cu", "space_group": "I4/mmm", "property": "relaxed structure and ground state", "method": {"name": "rVV10", "program": "VASP 6.6.1", "in_general": "The crystal is relaxed with density functional theory in VASP, a plane-wave PAW code, using rVV10, a nonlocal van der Waals functional, with spin. DFT starts from a learned potential's guess (PET-MAD or PET-OMat) where that lies near the starting structure, and from the starting structure too where the guess goes far. A few collinear magnetic orders are tried wherever a moment survives, and the relaxation keeps the starting symmetry unless such an order lowers it. All this is at 0 K, for perfectly ordered crystals, without zero-point energy, spin–orbit coupling or a Hubbard U. VASP gives the energies, forces and stresses, and our own optimiser moves the atoms and the cell, with the stress corrected for the finite cutoff."}, "values": {"volume_Å3_per_atom": 19.01, "density_g_per_cm3": 12.24, "formation_energy_eV_per_atom": -0.169, "band_gap_eV": 0.0, "magnetic_order": "none"}, "structure": {"cell": {"a": 3.192, "c": 11.196}, "sites": [["Hf", "4e", 0, 0, 0.3437], ["Cu", "2a", 0, 0, 0]], "relaxed_in": "rVV10", "starting_structure": "a measured one from the Crystallography Open Database", "before_relaxation": {"space_group": "I4/mmm", "cell": {"a": 3.17, "c": 11.133}, "sites": [["Hf", "4e", 0, 0, 0.34], ["Cu", "2a", 0, 0, 0]]}}, "measured": ["Measured at an unlisted temperature: a = 3.170 Å and c = 11.133 Å (Transactions of the Metallurgical Society of AIME 224, 195, 1962; COD 1524980). The relaxed volume is 2.0% larger. In the measured cell, the relaxed fractional coordinates put every atom within 0.05 Å of its measured place."], "notes_on_the_results": {"notes": ["Relaxed Hf₂Cu: space group I4/mmm, 3 atoms in the primitive cell, 19.01 Å³ per atom, 12.24 g/cm³", "Neighbours: Hf has 4 Cu at 2.86 Å and 9 Hf (4 at 3.08, 4 at 3.19 and 1 at 3.50 Å). Cu has 8 Hf at 2.86 Å and 4 Cu at 3.19 Å [distorted cuboctahedron].", "Formation energy: −0.169 eV per atom, from hcp Hf (space group P6_3/mmc) and fcc Cu (space group Fm-3m).", "Magnetism: no moments. No lower state came from starting with parallel spins.", "Band gap (rVV10): none, so it is a metal. The density of states at the Fermi level, averaged over about 0.1 eV, is 0.48 per eV per atom."]}, "run_times": {"this_calculation": ["VASP, rVV10 single point, 3 runs (3 atoms, light settings): from 20 s (72 k-points, spin-polarised) to 33 s (400 k-points, spin-polarised) on 16 vCPUs, summing to 75 s.", "The learned potential PET-OMat, finite-difference Hessian to precondition DFT's relaxation, 2 runs (3 atoms): 13 to 15 s each on 4 vCPUs (Intel Xeon).", "VASP, rVV10 relaxation, 2 runs (3 atoms): 60 s (400 k-points, 4 steps) and 1.8 min (1,944 k-points, 3 steps) on 16 vCPUs.", "VASP, rVV10 single point with band energies (3 atoms, 800 k-points, bands at 184 k-points): 50 s on 16 vCPUs (AMD EPYC).", "Together these used 80 vCPU-minutes."]}}